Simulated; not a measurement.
{"formula": "Cu2CdGeSe4", "space_group": "Pmn2_1", "property": "point defect", "of": {"defect": "Se vacancy", "site": ["Se", "4b", 0.2336, 0.8463, 0.8627]}, "method": {"name": "DD-RSH-CAM supercell at one k-point, with the atoms held where r²SCAN left them after a search in PBEsol, and corrected for its size", "program": "VASP 6.6.1, with our DFT code for the band gap and the permittivities, and pydefect 0.10.1 for the correction", "known_error": "Seven anion vacancies' levels were 0.2 eV from measured ones on average."}, "notes": ["The remaining notes are on the crystal's structure and ground state.", "r²SCAN puts Cu's and Ag's filled d levels too high, so such a compound's gap is typically 0.6 to 1.1 eV too narrow, and can close."], "caution": "Some of these results are doubtful; see the notes after them.", "structure": {"cell": {"a": 8.102, "b": 6.891, "c": 6.62}, "sites": [["Cu", "4b", 0.2486, 0.1723, 0], ["Cd", "2a", 0, 0.3446, 0.4961], ["Ge", "2a", 0, 0.6745, 0.995], ["Se", "2a", 0, 0.3389, 0.8984], ["Se", "2a", 0, 0.7048, 0.3575], ["Se", "4b", 0.2336, 0.8463, 0.8627]], "relaxed_in": "r²SCAN", "starting_structure": "a calculated one from the Open Quantum Materials Database"}, "values": {"host_band_gap_eV": 1.34, "stable_charges": [0], "further_charges_may_be_stable": true, "transition_levels": []}, "ground_state": {"method": "r²SCAN", "program": "our DFT code", "energy_above_hull_meV_per_atom": 6, "magnetic_order": "none"}, "notes_on_the_results": {"notes": ["Those differ slightly, which adds to the error of any difference between the runs, and can by itself fail a check.", "Charges from +2 to 0 were calculated, in a supercell of 48 atoms whose images lie 9.6 Å apart. There, at one mean-value k-point, away from Γ, VASP relaxed eight defect structures with PBEsol, and then, with r²SCAN, the best at each charge that the defect held. A relaxation stops, often at its first step in the second functional, once it is predicted to gain under 4 meV more in the first or 8 meV in the second, and that gain is counted. One that runs out of steps may have up to 50 meV left. The size correction (after Kumagai and Oba) uses a static permittivity of 12.0 to 12.6 by axis, from our DFT code's perturbation theory with r²SCAN. That functional gives this crystal a direct gap of only 0.21 eV, so the permittivity is a rough one, from a coarse k-mesh that avoids the points of high symmetry. Of three sites it is on the one that is lowest at a charge of +2, by 0.02 and 0.24 eV in PBEsol. Its other charges were started only there, and on another site its levels may differ.", "VASP then ran DD-RSH-CAM on one of the defect's structures and on the perfect cell, with the atoms held. Those are the states that were stable in r²SCAN or might become so, and the hybrid hasn't tested any other charge. The valence-band top is the perfect cell's highest level, moved by r²SCAN's step from its k-point to the true top, and the gap of 1.3 eV is DD-RSH-CAM's by our DFT code. DD-RSH-CAM's share of exact exchange falls from 100% at short range to 9% at long range, which is the inverse of the crystal's electronic permittivity, and is half way between at 0.4 Å. In our tests DD-RSH-CAM gives Cu₂O its measured gap, but makes those of CuCl, CuBr and CuI 0.5 to 0.8 eV too wide.", "The defect is neutral at every Fermi level, with no level found in the gap. No positive state was found to be stable in the gap. No negative state was found to be stable in the gap.", "Counting from the valence-band top, the study from r²SCAN's energies, in HSE06's gap of 0.9 eV, has no level in the gap.", "At a charge of 0, its nearest Ge (at first 2.40 Å away) moves about 0.5 Å inwards, its 2 nearest Cu (at first 2.42 Å away) move about 0.6 Å outwards, and its nearest Cd (at first 2.68 Å away) moves about 0.55 Å outwards.", "No run was made at a negative charge, since the search stops where PBEsol shows no level of the defect's own for more electrons, so such a state isn't ruled out.", "Another form of this crystal is 3 meV per atom lower, so this one may be unstable to a distortion that this supercell can't hold."]}, "run_times": {"this_property": ["Our DFT code, r²SCAN DFPT permittivity and Born charges with their ground state (16 atoms, 120 k-points, 720-point k-mesh for the density and further k-points of its own for the field's response): 4.2 min on 16 vCPUs (AMD EPYC).", "Our DFT code, RPA@r²SCAN dielectric matrix at one q-point with its ground state (16 atoms, 2 k-points, 1,542 empty bands, 150 eV screening cutoff): 69 s on 16 vCPUs (Intel Xeon).", "Our DFT code, DD-RSH-CAM single point (16 atoms, 54 k-points): 7.9 min on 16 vCPUs (Intel Xeon).", "Our DFT code, r²SCAN single point (16 atoms, 36 k-points): 26 s on 4 vCPUs (AMD EPYC).", "Our DFT code, HSE06 single point, 2 runs (16 atoms, 54 k-points): 4.3 to 4.7 min each on 16 vCPUs (AMD EPYC).", "Our DFT code, HSE06 single point with band energies (16 atoms, 54 k-points, bands at 4 k-points): 7.3 min on 16 vCPUs (AMD EPYC).", "Our DFT code, r²SCAN single point with band energies (16 atoms, 54 k-points, bands at 4 k-points): 33 s on 4 vCPUs (AMD EPYC).", "Our DFT code, r²SCAN DFPT permittivity and Born charges with their ground state (16 atoms, 36 k-points): 11 min on 16 vCPUs (AMD EPYC).", "Our DFT code, r²SCAN DFPT Γ-point phonons with their ground state (16 atoms, 36 k-points): 98 min on 16 vCPUs (AMD EPYC).", "pydefect, finite-size charge corrections, 5 runs: 2 to 3 s each on 4 vCPUs, summing to 11 s.", "Its runs, timed or not, include those on the perfect crystal, and the semilocal search for the defect's structures."]}}